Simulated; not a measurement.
{"formula": "CuFeO2", "space_group": "R-3m", "property": "relaxed structure and ground state", "method": {"name": "vdW-DF2", "program": "VASP 6.6.1", "in_general": "The crystal is relaxed with density functional theory in VASP, a plane-wave PAW code, using vdW-DF2, a nonlocal van der Waals functional, with spin. DFT starts from a learned potential's guess (PET-MAD or PET-OMat) where that lies near the starting structure, and from the starting structure too where the guess goes far. A few collinear magnetic orders are tried wherever a moment survives, and the relaxation keeps the starting symmetry unless such an order lowers it. All this is at 0 K, for perfectly ordered crystals, without zero-point energy, spin–orbit coupling or a Hubbard U. VASP gives the energies, forces and stresses, and our own optimiser moves the atoms and the cell, with the stress corrected for the finite cutoff.", "caveats": ["This functional's exchange is a GGA's, which makes a magnetic insulator's gap far too narrow, or closes it. In our test rev-vdW-DF2 gave NiCl₂ 1.0 eV, where HSE06 gave 4.2.", "The ground state's runs didn't search the filling of the open d or f shell, so a state of lower energy, perhaps with a gap, may have been missed."]}, "notes": ["This functional's exchange is a GGA's, which makes a magnetic insulator's gap far too narrow, or closes it. In our test rev-vdW-DF2 gave NiCl₂ 1.0 eV, where HSE06 gave 4.2."], "caution": "Some of these results are doubtful; see the notes after them.", "values": {"volume_Å3_per_atom": 12.36, "density_g_per_cm3": 5.09, "formation_energy_eV_per_atom": -1.213, "band_gap_eV": 0.0, "magnetic_order": "antiferromagnetic", "net_spin_moment_μB_per_formula_unit": 0.0, "largest_atomic_spin_moment_μB": 3.56}, "structure": {"cell": {"a": 3.134, "c": 17.435}, "sites": [["Cu", "3a", 0, 0, 0], ["Fe", "3b", 0, 0, 0.5], ["O", "6c", 0, 0, 0.1072]], "relaxed_in": "vdW-DF2", "starting_structure": "a measured one from the Crystallography Open Database", "before_relaxation": {"space_group": "R-3m", "cell": {"a": 3.035, "c": 17.166}, "sites": [["Cu", "3a", 0, 0, 0], ["Fe", "3b", 0, 0, 0.5], ["O", "6c", 0, 0, 0.104]]}}, "measured": ["Measured at an unlisted temperature: a = 3.035 Å and c = 17.166 Å (Solid State Sciences 5, 1239, 2003; COD 1533117). The relaxed volume is 8.3% larger. In the measured cell, the relaxed fractional coordinates put every atom within 0.06 Å of its measured place."], "notes_on_the_results": {"notes": ["Relaxed CuFeO₂: space group R-3m, 4 atoms in the primitive cell, 12.36 Å³ per atom, 5.09 g/cm³", "Neighbours: Cu has 2 O at 1.87 Å (180° apart). Fe has 6 O at 2.09 Å [FeO₆ octahedron, angles 83 to 97°]. O has 1 Cu at 1.87 Å and 3 Fe at 2.09 Å. The shortest Cu–Cu distance is 3.13 Å, Fe–Fe 3.13 Å and Cu–Fe 3.42 Å.", "Formation energy: −1.213 eV per atom, from fcc Cu (space group Fm-3m), ferromagnetic bcc Fe (space group Im-3m) and O₂ molecules.", "Magnetism: antiferromagnetic, with no net moment. Spins are opposed in 2/3 of the Fe–Fe pairs at 3.13 Å. The spins form alternating (012) layers, 2.6 Å apart. The moments within atomic spheres, whose radii are about 0.4 of each atom's shortest bond and so grow with it, are Fe ±3.56, O ±0.08 μB.", "This is the lowest state found from 17 collinear starts. On the structure relaxed from parallel spins, rougher runs with fewer k-points give the states these energies in meV per Fe, by the share of Fe–Fe pairs that are opposed: 2/3 at 3.13 Å, 1/3 at 5.41 Å and 2/3 at 6.13 Å, −113; 2/3 at 3.13 Å, 1/3 at 5.41 Å and half at 6.13 Å, −110; 2/3 at 3.13 Å, 1/3 at 5.41 Å and 1/3 at 6.13 Å, −109; this order (2/3 at 3.13 Å, 2/3 at 5.41 Å and 2/3 at 6.13 Å), −108; parallel, 0. With each relaxed and with the full k-points, this state lies 123 meV per Fe below parallel spins. The order that is lowest in the list ends 1.5 meV per Fe above this one. The list leaves out further states, from −102 up.", "By our own fit to the orders' energies, the Fe–Fe pairs at 3.13 Å favour opposed spins, yet this order has 1/3 of them parallel. So a non-collinear order, which this search leaves out, is likely to be lower on the undistorted crystal, although this order's distortion can make up for that.", "This order strains the crystal by up to 1.7% and shifts atoms by up to 0.02 Å, which is averaged out in the structure above. Before that averaging, Fe has 6 O (4 at 2.06 and 2 at 2.13 Å).", "Band gap (vdW-DF2): none, as the valence and conduction bands overlap, by at least 0.16 eV. The density of states at the Fermi level, averaged over about 0.1 eV, is 0.22 per eV per atom."]}, "run_times": {"this_calculation": ["VASP, vdW-DF2 single point, 20 runs: from 19 s (4 atoms, 338 k-points, light settings) to 3.7 min (8 atoms, 462 k-points, spin-polarised) on 16 vCPUs, summing to 25 min.", "VASP, vdW-DF2 single point, 7 runs (16 atoms, spin-polarised): from 2.1 min (98 k-points, light settings) to 13 min (400 k-points, light settings) on 32 vCPUs (AMD EPYC), summing to 33 min.", "The learned potential PET-OMat, finite-difference Hessian to precondition DFT's relaxation, 7 runs: from 8 s (4 atoms) to 10 s (8 atoms) on 4 vCPUs, summing to 58 s.", "VASP, vdW-DF2 relaxation, 6 runs: from 2.6 min (4 atoms, 400 k-points, 6 steps) to 9.6 min (8 atoms, 462 k-points, spin-polarised, 3 steps) on 16 vCPUs, summing to 38 min.", "VASP, vdW-DF2 relaxation (16 atoms, 60 k-points, spin-polarised, 4 steps): 8.7 min on 32 vCPUs (Intel Xeon).", "VASP, vdW-DF2 single point with band energies (8 atoms, 462 k-points, bands at 1,461 k-points, spin-polarised): 21 min on 16 vCPUs (AMD EPYC).", "Together these used 45 vCPU-hours."]}}